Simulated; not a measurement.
{"formula": "ScPt2Zn", "space_group": "I4/mmm", "property": "Bader charges", "method": {"name": "r²SCAN, with Bader's analysis of the density", "program": "our DFT code", "known_error": "In our tests on over 100 crystals, our DFT code's and VASP's mean charges of an element differed by 0.01 e in the median, and by about 0.3 e at most, in perchlorates, where our DFT code's match a calculation with all the electrons."}, "notes": ["A Bader charge is not an oxidation state: in a salt it's usually smaller, and in an alloy it also counts how the atoms share the space.", "Our own script averages the atoms' charges, and gives any maximum of the density on a bond between two like atoms of a non-metal or metalloid to those atoms.", "Electrons between the atoms, as in an electride, count as an atom's unless the density has a maximum there.", "The values leave out spin–orbit coupling."], "structure": {"cell": {"a": 4.102, "c": 7.431}, "sites": [["Sc", "2a", 0, 0, 0], ["Pt", "4d", 0, 0.5, 0.25], ["Zn", "2b", 0, 0, 0.5]], "relaxed_in": "r²SCAN", "starting_structure": "a calculated one from the Open Quantum Materials Database"}, "values": {"mean_charges_e": {"Sc": 1.67, "Pt": -1.03, "Zn": 0.4}, "mean_basin_volumes_Å3": {"Sc": 9.3, "Pt": 20.6, "Zn": 11.9}}, "ground_state": {"method": "r²SCAN", "program": "our DFT code", "energy_above_hull_meV_per_atom": 0, "magnetic_order": "none"}, "run_times": {"this_property": ["Our DFT code, r²SCAN single point with Bader charges (4 atoms, 3,456 k-points): 20 s on 4 vCPUs (AMD EPYC)."]}}